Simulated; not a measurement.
{"material": "amorphous SiO₂/largely crystalline HfO₂ with an oxide layer of 75% Ho and 25% Ce", "family": "dipole layers between amorphous silica and largely crystalline hafnia", "design": {"dopant": "Ho", "codopant": "Ce", "share": 25}, "added_cations_1e14_per_cm2": {"Ce": 1.81, "Ho": 5.44}, "method": "Learned potentials made this structure. NEP89 quenched the two films, and PET-MAD relaxed them, and then, with every mass set to 25 u, melted the middle of the stack at 5000 K, held it at 3200 K for 4.5 ps, cooled it to 1400 K in 9 ps and then to 100 K, and relaxed it. r²SCAN in our DFT code at 500 eV (PAW, Γ point, dipole correction) then relaxed it for up to 12 steps, towards 0.12 eV/Å. Atoms tagged 0 stayed where the potentials put them, and those tagged 2 moved as one body. The undoped stacks' and crystalline oxides' values were calculated beforehand in our DFT code, with the same PAW files. A threshold shift is the vacuum step of a blank, which is the same stack with a layer of HfO₂, less this stack's. The learned potential is poor for open 4f shells, so it melted Y in place of Ho, and only the DFT relaxation tells the two apart. There Ho is trivalent, with its 4f electrons held in the core, so their levels are left out of the gap.", "check_against_measurements": "This method missed its check: for six elements, differences between mean shifts were 0.32 V off, where 0.25 was allowed and predicting no change gives 0.44. That supports a large change's direction, and not its size. The other quantities are unchecked. No measured shift was compared for Ce. No measured shift was compared for Ho.", "limits": "There is no silicon channel, gate metal or fixed charge, and the layer was put at the interface by hand. The potentials have no explicit long-range electrostatics. PET-MAD's energies favour large dipoles more than r²SCAN's do, so it probably exaggerates differences between layers. The slab's free faces can set its gap. The melt's height is fixed by an assumed volume for each oxide, which the added thickness mostly repeats.", "note": "This is one small glass. Its step scatters from glass to glass by 0.6 to 1.2 V, depending on the layer, so only the mean of many is a prediction. A state's shares are as our DFT code divides it among the atoms, and another division would give other shares.", "caution": "Some of these results are doubtful; see the notes after them.", "zero_of_the_shifts": "The blank only adds HfO₂ to HfO₂, which should shift nothing, yet its vacuum step lies 0.26 ± 0.05 V from that of the stack with no layer, for an unknown cause. So the zero of these shifts is unsure by about that much, and those from the blank were mostly more negative than the measured ones.", "threshold_shift_of_all_cells_V": {"mean": -0.411, "standard_error": 0.067, "cells": 126, "mean_from_the_stack_with_no_layer": -0.133}, "r2SCAN": {"vacuum_step_hafnia_less_silica_eV": -1.634, "slab_gap_eV": 1.489, "highest_filled_state_shares": {"O": 0.95, "Si": 0.0, "Hf": 0.05, "Ho": 0.0, "Ce": 0.0}, "lowest_empty_state_shares": {"O": 0.03, "Si": 0.0, "Hf": 0.0, "Ho": 0.0, "Ce": 0.96}, "threshold_shift_V": 0.489, "largest_force_left_eV_per_angstrom": 0.068, "dopants": {"Ce": {"effective_coordination_number": 4.44, "oxygen_bond_angstrom": 2.213, "share_of_its_oxygens_on_Si": 0.2, "share_of_its_oxygens_on_Hf": 0.8}, "Ho": {"effective_coordination_number": 5.07, "oxygen_bond_angstrom": 2.241, "share_of_its_oxygens_on_Si": 0.43, "share_of_its_oxygens_on_Hf": 0.67}}, "Si_O_Si_bridges": 40, "oxygens_on_one_Si": 16, "O_O_bonds": 0}, "structure_from_the_learned_potentials": {"cell_angstrom": [10.5, 10.5, 29.0], "elements": "O O O O O O O O O Si O O Si Si O Si Si Si O O O O O O O Si O O O O O Si O O O O O O O O O O Si Si Si O Si O O O Si O O O Si Si O O Si Si Si O Si O Si Si O O Si O Si Si O Hf O O Hf Hf Hf O O Hf Hf O O O O Hf O O O O Hf Hf Hf Hf Hf O O O O Hf Hf O O O Hf O Hf O O O Hf Hf O O Hf O O Hf O Hf O O O Hf Hf O O O O O O Hf O O O O O O O O O O O Ho Ho O O Ho O Ho O O O O O Ho O O O Ce Ce Ho O", "tags": "011011101101010001010010001001110010000111001101111111010001000001001111211122121221111211221111112221122222122211212222221212211111221222121111111111111111111111111", "positions_angstrom": [[2.528, 2.356, 7.706], [2.539, 7.712, 11.034], [10.292, 9.146, 12.769], [9.384, 2.866, 5.433], [4.257, 5.028, 11.946], [2.766, 2.824, 12.246], [7.672, 4.282, 13.412], [5.701, 1.542, 8.091], [6.193, 0.059, 12.136], [2.397, 8.435, 9.609], [9.777, 0.232, 5.703], [9.574, 8.14, 10.409], [1.121, 2.605, 8.48], [9.995, 0.238, 12.395], [4.651, 5.591, 5.163], [5.046, 5.304, 8.318], [5.757, 1.38, 6.478], [10.067, 9.551, 9.683], [10.267, 6.33, 7.519], [8.526, 3.36, 15.788], [6.161, 8.542, 7.821], [0.676, 4.146, 8.323], [7.814, 8.425, 12.431], [8.3, 8.687, 6.151], [2.06, 7.514, 8.304], [2.782, 2.344, 6.087], [1.695, 6.091, 14.208], [6.246, 7.569, 5.378], [6.214, 5.723, 7.286], [9.555, 0.177, 10.772], [1.198, 9.56, 9.616], [9.355, 8.04, 12.023], [2.756, 3.814, 5.399], [6.211, 10.37, 6.004], [6.929, 2.226, 10.522], [10.495, 1.789, 7.638], [9.468, 9.701, 8.157], [2.093, 6.323, 5.994], [4.251, 1.66, 5.865], [3.87, 9.061, 9.191], [1.236, 2.29, 10.062], [6.14, 8.562, 10.429], [6.706, 8.83, 6.324], [8.045, 3.649, 6.02], [2.184, 0.537, 16.314], [3.916, 3.894, 14.237], [3.29, 5.213, 5.982], [3.171, 9.727, 16.224], [8.948, 0.862, 13.425], [4.871, 6.627, 9.229], [4.136, 3.613, 12.656], [5.473, 3.998, 9.175], [5.334, 8.185, 13.003], [9.667, 6.586, 12.706], [1.117, 7.121, 7.033], [5.829, 1.507, 11.568], [1.428, 1.684, 5.438], [7.371, 4.934, 5.191], [9.78, 4.975, 8.285], [1.299, 2.449, 11.682], [6.162, 5.963, 5.68], [6.855, 2.518, 6.043], [9.676, 9.382, 6.587], [8.59, 4.231, 7.46], [10.389, 1.69, 6.007], [5.254, 8.216, 9.123], [3.717, 4.89, 7.512], [0.492, 8.458, 6.341], [6.333, 8.935, 11.98], [9.205, 5.149, 9.766], [5.676, 2.424, 9.416], [7.66, 4.49, 14.998], [3.536, 9.184, 23.837], [3.452, 4.391, 18.564], [8.807, 5.779, 18.113], [3.644, 8.173, 19.882], [1.788, 2.783, 23.406], [1.788, 8.032, 23.404], [4.842, 2.964, 15.859], [7.039, 6.743, 23.773], [2.231, 0.64, 18.012], [3.537, 5.368, 22.306], [5.288, 8.031, 23.405], [1.959, 8.414, 18.073], [8.505, 0.541, 17.862], [5.309, 0.346, 18.192], [5.143, 5.604, 18.257], [0.041, 0.119, 22.306], [0.066, 0.735, 20.003], [4.985, 3.016, 17.899], [0.035, 3.934, 23.83], [5.286, 9.499, 22.017], [1.923, 1.686, 19.728], [3.695, 9.575, 18.358], [5.308, 6.952, 19.704], [0.013, 4.684, 18.229], [5.282, 1.731, 19.663], [7.05, 5.658, 20.15], [0.038, 6.744, 23.773], [3.539, 1.494, 23.779], [1.788, 4.248, 22.015], [6.996, 9.563, 18.291], [10.179, 6.457, 14.838], [8.79, 9.503, 22.013], [1.79, 1.521, 21.825], [8.791, 6.774, 21.819], [8.788, 2.781, 23.399], [0.038, 9.186, 23.83], [8.673, 1.594, 19.629], [7.035, 3.932, 23.826], [5.284, 1.52, 21.819], [7.039, 1.493, 23.77], [8.743, 7.084, 19.657], [1.765, 7.179, 19.783], [5.288, 6.771, 21.821], [6.945, 8.182, 19.841], [5.286, 2.782, 23.4], [8.787, 4.251, 22.012], [8.793, 1.523, 21.817], [0.037, 5.368, 22.304], [1.79, 6.77, 21.821], [7.038, 0.116, 22.304], [6.96, 2.801, 19.719], [3.538, 3.935, 23.832], [0.3, 7.87, 15.964], [7.037, 5.368, 22.304], [3.538, 0.117, 22.31], [0.065, 5.611, 20.115], [3.611, 2.882, 19.999], [7.103, 9.442, 16.01], [3.48, 5.645, 20.218], [3.523, 0.322, 20.145], [1.79, 9.496, 22.013], [8.789, 8.034, 23.401], [7.058, 0.291, 20.115], [3.537, 6.743, 23.776], [0.038, 1.493, 23.776], [5.285, 4.249, 22.01], [0.011, 8.191, 19.774], [7.038, 9.184, 23.83], [1.537, 3.311, 18.609], [8.616, 8.374, 18.018], [6.237, 4.526, 15.841], [5.383, 2.555, 12.698], [8.183, 6.096, 15.198], [9.003, 4.556, 11.765], [10.455, 9.433, 17.748], [4.198, 7.068, 15.056], [1.844, 5.889, 18.228], [1.827, 3.797, 14.928], [0.6, 0.368, 16.062], [7.072, 4.383, 18.221], [3.132, 4.564, 16.514], [2.856, 1.898, 15.713], [0.299, 4.99, 16.115], [4.64, 1.628, 10.42], [6.168, 1.678, 15.44], [8.224, 1.178, 15.47], [0.919, 1.034, 12.384], [9.283, 3.2, 18.659], [0.321, 3.584, 12.31], [2.48, 6.972, 16.293], [6.165, 7.796, 15.38], [3.484, 6.842, 12.735], [5.3, 8.274, 17.784]]}, "structure_after_r2SCAN": {"cell_angstrom": [10.5, 10.5, 29.0], "elements": "O O O O O O O O O Si O O Si Si O Si Si Si O O O O O O O Si O O O O O Si O O O O O O O O O O Si Si Si O Si O O O Si O O O Si Si O O Si Si Si O Si O Si Si O O Si O Si Si O Hf O O Hf Hf Hf O O Hf Hf O O O O Hf O O O O Hf Hf Hf Hf Hf O O O O Hf Hf O O O Hf O Hf O O O Hf Hf O O Hf O O Hf O Hf O O O Hf Hf O O O O O O Hf O O O O O O O O O O O Ho Ho O O Ho O Ho O O O O O Ho O O O Ce Ce Ho O", "tags": "011011101101010001010010001001110010000111001101111111010001000001001111211122121221111211221111112221122222122211212222221212211111221222121111111111111111111111111", "positions_angstrom": [[2.528, 2.356, 7.706], [2.557, 7.753, 10.998], [10.206, 9.122, 12.718], [9.384, 2.866, 5.433], [4.156, 4.981, 11.478], [2.719, 2.79, 12.185], [7.467, 4.467, 13.118], [5.701, 1.542, 8.091], [6.097, 0.084, 12.151], [2.401, 8.468, 9.573], [9.777, 0.232, 5.703], [9.588, 8.146, 10.308], [1.121, 2.605, 8.48], [9.942, 0.224, 12.341], [4.651, 5.591, 5.163], [5.046, 5.304, 8.318], [5.757, 1.38, 6.478], [10.09, 9.571, 9.644], [10.267, 6.33, 7.519], [8.336, 3.558, 15.505], [6.161, 8.542, 7.821], [0.676, 4.146, 8.323], [7.785, 8.474, 12.324], [8.3, 8.687, 6.151], [2.06, 7.514, 8.304], [2.782, 2.344, 6.087], [1.618, 6.273, 13.937], [6.246, 7.569, 5.378], [6.214, 5.723, 7.286], [9.54, 0.179, 10.721], [1.215, 9.604, 9.594], [9.294, 8.042, 11.889], [2.756, 3.814, 5.399], [6.211, 10.37, 6.004], [6.913, 2.208, 10.527], [10.495, 1.789, 7.638], [9.468, 9.701, 8.157], [2.093, 6.323, 5.994], [4.251, 1.66, 5.865], [3.857, 9.095, 9.128], [1.154, 2.285, 10.063], [6.12, 8.647, 10.36], [6.706, 8.83, 6.324], [8.045, 3.649, 6.02], [2.084, 0.728, 15.887], [3.822, 4.279, 13.876], [3.29, 5.213, 5.982], [3.063, 9.91, 15.819], [8.865, 0.935, 13.268], [4.867, 6.643, 9.218], [4.069, 3.683, 12.379], [5.522, 4.0, 9.143], [5.329, 8.133, 12.881], [9.582, 6.552, 12.494], [1.117, 7.121, 7.033], [5.779, 1.536, 11.56], [1.428, 1.684, 5.438], [7.371, 4.934, 5.191], [9.78, 4.975, 8.285], [1.248, 2.4, 11.673], [6.162, 5.963, 5.68], [6.855, 2.518, 6.043], [9.676, 9.382, 6.587], [8.59, 4.231, 7.46], [10.389, 1.69, 6.007], [5.228, 8.232, 9.086], [3.717, 4.89, 7.512], [0.492, 8.458, 6.341], [6.3, 8.976, 11.906], [9.188, 5.175, 9.748], [5.68, 2.431, 9.401], [7.496, 4.684, 14.699], [3.41, 9.394, 23.412], [3.316, 4.578, 18.18], [8.669, 5.958, 17.69], [3.528, 8.38, 19.455], [1.66, 2.993, 22.982], [1.661, 8.242, 22.979], [4.692, 3.188, 15.495], [6.912, 6.953, 23.348], [2.191, 0.906, 17.569], [3.41, 5.578, 21.881], [5.161, 8.242, 22.98], [1.83, 8.653, 17.688], [8.405, 0.714, 17.462], [5.206, 0.531, 17.793], [5.013, 5.797, 17.843], [-0.086, 0.329, 21.881], [-0.053, 0.916, 19.569], [4.845, 3.213, 17.516], [-0.092, 4.144, 23.405], [5.159, 9.709, 21.592], [1.797, 1.878, 19.31], [3.581, 9.795, 17.946], [5.178, 7.145, 19.288], [-0.125, 4.864, 17.841], [5.148, 1.931, 19.25], [6.923, 5.847, 19.718], [-0.089, 6.954, 23.348], [3.412, 1.704, 23.354], [1.661, 4.458, 21.59], [6.881, 9.759, 17.92], [10.054, 6.592, 14.568], [8.663, 9.713, 21.588], [1.663, 1.731, 21.4], [8.664, 6.984, 21.394], [8.66, 2.991, 22.975], [-0.088, 9.396, 23.406], [8.555, 1.786, 19.23], [6.908, 4.142, 23.401], [5.157, 1.73, 21.394], [6.912, 1.703, 23.345], [8.612, 7.267, 19.234], [1.636, 7.404, 19.374], [5.16, 6.981, 21.396], [6.818, 8.379, 19.447], [5.159, 2.992, 22.975], [8.66, 4.461, 21.587], [8.666, 1.733, 21.392], [-0.09, 5.578, 21.88], [1.663, 6.98, 21.396], [6.911, 0.326, 21.879], [6.83, 2.984, 19.301], [3.411, 4.145, 23.408], [0.18, 8.007, 15.69], [6.91, 5.578, 21.88], [3.411, 0.327, 21.885], [-0.079, 5.822, 19.697], [3.479, 3.077, 19.606], [6.952, 9.608, 15.63], [3.347, 5.86, 19.798], [3.393, 0.518, 19.723], [1.664, 9.706, 21.588], [8.662, 8.244, 22.976], [6.947, 0.487, 19.703], [3.41, 6.953, 23.352], [-0.089, 1.703, 23.352], [5.158, 4.459, 21.585], [-0.133, 8.394, 19.344], [6.911, 9.394, 23.405], [1.39, 3.52, 18.255], [8.47, 8.547, 17.587], [6.072, 4.78, 15.512], [5.296, 2.627, 12.65], [8.053, 6.275, 14.904], [8.999, 4.482, 11.666], [10.316, 9.618, 17.36], [4.121, 7.163, 14.834], [1.704, 6.103, 17.826], [1.712, 3.977, 14.511], [0.497, 0.53, 15.698], [6.946, 4.561, 17.839], [2.971, 4.709, 16.155], [2.748, 2.085, 15.244], [0.166, 5.086, 15.728], [4.604, 1.68, 10.4], [6.046, 1.897, 15.218], [8.069, 1.375, 15.235], [0.887, 0.984, 12.363], [9.142, 3.396, 18.278], [0.318, 3.554, 12.384], [2.342, 7.175, 15.939], [6.088, 7.863, 15.188], [3.526, 6.738, 12.553], [5.195, 8.454, 17.383]]}, "notes_on_the_results": {"known_limit": "Where our DFT code holds a lanthanide's 4f shell in the core, it uses pslibrary's PAW files with an added f projector. That projector was set by agreement with VASP, so a repeat in VASP isn't wholly independent. "}, "run_times": ["melt and quench of 2 cells with the learned potential PET-MAD, 64 runs (165 atoms): 2,097 to 5,542 s each on 4 vCPUs (AMD EPYC, Intel Xeon).", "r²SCAN relaxation in our DFT code, 128 runs (165 atoms): 341 to 6,477 s each on 16 vCPUs (AMD EPYC, Intel Xeon).", "HSE06 single point in our DFT code, 4 runs (165 atoms): 601 to 777 s each on 16 vCPUs (AMD EPYC)."]}